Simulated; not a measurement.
{"formula": "Ba4RhAuCl2", "space_group": "P2/m", "property": "magnetic ground state among collinear orders", "method": {"name": "r²SCAN+rVV10", "program": "dft", "known_error": "On metals with no moment on V to Ni or in an f shell in our tests, it told rightly whether a magnet has a net moment or is an antiferromagnet in 4 of 7, gave moments to 7 of 18 that have no magnetic order, and made weak magnets' moments several times too large. Its competing phases and elements may have used any of our builds. Put on one zero, their energies agreed within 0.13 meV per atom in nine of ten, but about one magnetic run in fifty ended in another state."}, "notes": ["The values with spin–orbit coupling rest on a further run, with no atom moved and the spins started along c. All the others leave it out.", "This is the lowest state found from two collinear starts."], "caution": "Some of these results are doubtful; see the notes after them.", "structure": {"cell": {"a": 7.716, "b": 4.459, "c": 8.313, "beta": 107.85}, "sites": [["Ba", "2m", 0.2401, 0, 0.7701], ["Ba", "2n", 0.2303, 0.5, 0.2263], ["Rh", "1a", 0, 0, 0], ["Au", "1e", 0.5, 0.5, 0], ["Cl", "1f", 0, 0.5, 0.5], ["Cl", "1g", 0.5, 0, 0.5]], "relaxed_in": "r²SCAN+rVV10", "starting_structure": "a calculated one from the Alexandria database"}, "values": {"magnetic_order": "ferromagnetic", "kind_of_order_is_decided_in_this_method": false, "net_moment_μB_per_formula_unit": 0.25, "magnetisation_T": 0.011, "spin_polarisation_at_fermi_level_percent": -1, "with_spin_orbit": {"net_spin_moment_μB_per_formula_unit": 0.55}, "without_it_on_the_same_k_points": {"net_spin_moment_μB_per_formula_unit": 0.62}}, "ground_state": {"method": "r²SCAN+rVV10", "program": "dft", "energy_above_hull_meV_per_atom": 42}, "notes_on_the_results": {"notes": ["The polarisation is averaged over about 0.1 eV, and is negative since it favours the minority spin.", "The magnetic order is undecided, since no order with opposed spins was tried. The values are for parallel spins. The moment lies between the atoms. DFT often gives a metal weak moments that the real one lacks, so this one's may not be real.", "Its states at the Fermi level have no value with spin–orbit coupling, since the ground state and the further runs with it and without it don't all have the same net moment, which may or may not be the coupling's doing."]}}